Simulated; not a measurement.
{"formula": "RbO3", "space_group": "P2_1", "property": "spontaneous polarisation and its reversal", "method": {"name": "r²SCAN, by the Berry phase along a path from a relaxed non-polar structure, at 0 K", "program": "The DFT code, with our own scripts for that structure, the path, the branch and the barrier", "known_error": "In our tests on 22 ferroelectric phases, the polarisation at 0 K was typically 28% from the one measured at finite temperature and usually too high, by half or more in all five with barriers under 5 meV per atom. At worst it was 6.6 times the measured one in SrBi₂Ta₂O₉ and 3.5 times in Sn₂P₂S₆, or 1.9 and 2.3 times other published values, which we took up only after seeing those misses. No measurement tests the barrier or the field."}, "notes": ["The polarisation is the change from the reference, a non-polar structure halfway to the reversed crystal, on the one branch that the Berry phase follows over 10 points of a path from there to the crystal, which are interpolated and not relaxed. It is the charge that this route carries, and one that moves other atoms, or turns whole molecules, can give another size or the opposite sign.", "The reference was relaxed with its symmetry held, and is given with its own axes, origin and order of sites.", "The ideal field comes from the path's steepest slope of the energy against the polarisation, with the whole crystal turning over at once. Real crystals switch at far lower fields, by moving the walls between domains, if they don't break down first.", "The search went on to far references, which take a large shear, or a shift of over 1.2 Å for some atom or 0.56 Å as a root mean square.", "Of six far references that were found, DFT was given only the one that a learned potential, PET-OMat, chose after relaxing each itself. No value here is the potential's.", "References were sought only in the crystal's primitive cell. An antipolar order that needs a larger cell wasn't tried, and could lie far lower, even below the crystal.", "The remaining notes are on the crystal's structure and ground state.", "r²SCAN can choose the wrong magnetic order, or give one to a crystal that really has none."], "caution": "Some of these results are doubtful; see the notes after them.", "values": {"spontaneous_polarisation_μC_per_cm2": 12.3, "switching_barrier_upper_bound_meV_per_atom": 30.8, "polar_well_depth_upper_bound_meV_per_atom": 17.8, "ideal_switching_field_upper_bound_MV_per_cm": 87.0, "its_components_along_the_axes_μC_per_cm2": {"b": -12.3}, "quanta_between_branches_μC_per_cm2": {"b": 67.4}, "shifts_along_the_polarisation_Å": {"Rb": 0.41, "O1": 0.45, "O2": -0.67, "O3": 0.21}, "reference_band_gap_eV": 1.57, "reference_energy_above_the_crystal_meV_per_atom": 17.8, "reference_structure": {"space_group": "P2_1/m", "cell": {"a": 4.699, "b": 5.301, "c": 5.658, "beta": 98.44}, "sites": [["Rb", "2e", 0.0715, 0.25, 0.2763], ["O", "2e", 0.2672, 0.25, 0.8026], ["O", "2e", 0.556, 0.25, 0.8111], ["O", "2e", 0.6408, 0.25, 0.5953]]}}, "structure": {"cell": {"a": 4.359, "b": 5.922, "c": 5.533, "beta": 99.9}, "sites": [["Rb", "2a", 0.0545, 0, 0.2285], ["O", "2a", 0.2261, 0.4933, 0.3248], ["O", "2a", 0.4841, 0.1821, 0.9073], ["O", "2a", 0.5139, 0.5338, 0.2759]], "relaxed_in": "r²SCAN", "starting_structure": "a calculated one from the Materials Cloud three-dimensional crystals database, as copied in the data set Massive Atomic Diversity"}, "ground_state": {"method": "r²SCAN", "program": "dft", "energy_above_hull_meV_per_atom": 45, "magnetic_order": "antiferromagnetic"}, "notes_on_the_results": {"notes": ["Those differ slightly, which adds to the error of any difference between the runs, and can by itself fail a check.", "The shifts of the crystal's sites run from the reference to the crystal, and are measured from the mean of the O atoms. The largest shift in any direction is 0.86 Å, of O.", "The path has a hump, 44% of the way from the crystal to the reference. It may be far smaller or absent on a better path, and another route could be easier. Without the hump, the barrier would be the reference's own height.", "The path has a gap at every point that was calculated.", "Another reference, in space group P-1, lies 461 meV per atom above the crystal. It gives no polarisation, since its moments aren't the crystal's.", "A far one, in space group Cmcm, lies 319 meV per atom above the crystal. It gives no polarisation, since its moments aren't the crystal's.", "The remaining notes are on the crystal's structure and ground state.", "Where a spin is spread over several atoms, as here, the gap in r²SCAN was typically about half of HSE06's in our tests."]}, "run_times": {"this_property": ["r²SCAN relaxation, 4 runs (8 atoms, spin-polarised): from 8 s (144 k-points, 2 steps) to 29 s (64 k-points, 15 steps) on 16 vCPUs (Intel Xeon), summing to 66 s.", "r²SCAN relaxation (8 atoms, 60 k-points, spin-polarised, 2 steps): 19 s on 4 vCPUs (Intel Xeon).", "r²SCAN single point, 2 runs (8 atoms, 280 k-points, spin-polarised): 18 to 28 s each on 16 vCPUs (Intel Xeon).", "r²SCAN single point (8 atoms, 240 k-points, spin-polarised): 24 s on 4 vCPUs (Intel Xeon).", "r²SCAN single point with band energies, 6 runs (8 atoms, spin-polarised): from 15 s (240 k-points, bands at 153 k-points) to 42 s (280 k-points, bands at 385 k-points) on 16 vCPUs (Intel Xeon), summing to 2.4 min.", "r²SCAN single point with band energies (8 atoms, 240 k-points, bands at 24 k-points, spin-polarised): 28 s on 4 vCPUs (Intel Xeon).", "r²SCAN single point with Berry-phase polarisation, 11 runs (8 atoms, 336 k-points, spin-polarised): 12 to 38 s each on 16 vCPUs, summing to 4.3 min.", "The learned potential PET-OMat, screening of polarisation-switching paths (8 atoms, 6 paths): 22 s on 4 vCPUs (Intel Xeon).", "r²SCAN relaxation (8 atoms, 72 k-points, spin-polarised, 14 steps): 5.0 min on 4 vCPUs (Intel Xeon).", "Together these used 2.7 vCPU-hours."]}}